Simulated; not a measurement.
{"formula": "Ba5Sb4", "space_group": "Cmce", "property": "effective masses", "method": {"name": "r²SCAN+rVV10 without spin–orbit coupling or phonons, as the bare bands' conductivity masses, averaged over each edge's carriers at 300 K", "program": "The DFT code and BoltzTraP2 26.3.1", "known_error": "In our tests against HSE06 with spin–orbit coupling, r²SCAN's mean masses were 8% off for the electrons of 12 semiconductors and 13% off for the holes of nine, which were mostly too light."}, "notes": ["A carrier's mass is the harmonic mean over directions.", "The distance to the next band is the least at one k-point, among the states within 0.1 eV of the edge.", "Spin–orbit coupling on its heavy atoms can change the masses markedly.", "Coordinates of k are in the reciprocal axes of the conventional cell."], "caution": "Some of these results are doubtful; see the notes after them.", "values": {"electron_mass_mₑ": 1.8, "electron_masses_by_direction_mₑ": {"along c": 1.1, "along b": 1.5, "along a": 9.6}, "electron_density_of_states_mass_mₑ": 6.0, "effective_density_of_conduction_states_at_300_K_per_cm3": 3.7e+20, "conduction_bottom_at": "near k = (0.03, 0, 0.44)", "distance_to_the_next_conduction_band_eV": 0.0, "hole_mass_mₑ": 0.67, "hole_masses_by_direction_mₑ": {"along c": 0.38, "along b": 0.61, "along a": 3.7}, "hole_density_of_states_mass_mₑ": 0.81, "effective_density_of_valence_states_at_300_K_per_cm3": 1.8e+19, "valence_top_at": "Γ", "distance_to_the_next_valence_band_eV": 0.41}, "structure": {"cell": {"a": 17.788, "b": 9.055, "c": 9.102}, "sites": [["Ba", "4a", 0, 0, 0], ["Ba", "16g", 0.1462, 0.1697, 0.3342], ["Sb", "8d", 0.1987, 0, 0], ["Sb", "8f", 0, 0.1129, 0.6127]], "relaxed_in": "r²SCAN+rVV10", "starting_structure": "a measured one from the Crystallography Open Database"}, "ground_state": {"method": "r²SCAN+rVV10", "program": "dft", "energy_above_hull_meV_per_atom": 0, "magnetic_order": "none"}, "notes_on_the_results": {"notes": ["A check of the slopes at some points suggests that the interpolation makes the electrons about 8% too heavy.", "The remaining notes are on the crystal's structure and ground state.", "In r²SCAN+rVV10, a gap as narrow as this crystal's is often half the real one, or less."]}, "run_times": {"this_property": ["r²SCAN+rVV10 single point with band energies, 6 runs (18 atoms, 36 k-points): from 14 s (bands at 24 k-points) to 66 s (bands at 320 k-points) on 16 vCPUs (AMD EPYC), summing to 4.5 min.", "r²SCAN+rVV10 single point with band energies (18 atoms, 36 k-points, bands at 1 k-point): 22 s on 4 vCPUs (AMD EPYC).", "BoltzTraP2, band interpolation and Boltzmann transport (18 atoms, 5 bands, 650 irreducible k-points): 11 s on 4 vCPUs (AMD EPYC).", "Together these used 75 vCPU-minutes."]}}